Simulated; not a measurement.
{"guest": "S", "face": "θ-CuAl₂(001)", "about": "S on the face and between the atoms under it. That bears on whether it gathers at the face of a growing film of CuAl2, or is buried in it. The face was cut from the crystal with a = 6.04, c = 4.87 Å, with Al outermost.", "coverage": "1 S atom in the cell, or 1.4 on each nm²", "method": "Plane-wave PAW DFT in VASP 6.6.1, with its usual datasets at 450 eV. rev-vdW-DF2 made the structures, from the proposals of the learned potential PET-MAD. RPBE, BEEF-vdW and r²SCAN+rVV10 are single points on those, with all lengths scaled to each one's own lattice. The face is an ideal one, in a small cell with no other defect, and energies are electronic unless they say otherwise. The slab is Al48Cu20, 11.9 Å thick with its lowest 24 atoms held, in a cell of 0.73 nm² by 25.7 Å. Its k-mesh is 3×3 for structures and 4×4 shifted for energies, which are extrapolated from a Gaussian smearing of 0.2 eV, and have a dipole correction. The slab's runs have no spin, and each state was tested for a magnet from one start in rev-vdW-DF2. Against rev-vdW-DF2's, lengths are +1.1% in RPBE, +0.4% in BEEF-vdW, -1.1% in r²SCAN+rVV10. A depth is measured from the surface that a ball of radius 4 Å traces as it rolls over the film's nuclei. An atom is on the face where that is negative, shallow down to 2.15 Å, and deep from there to 5 Å.", "search": "PET-MAD relaxed 104 starts of the atom, on the face and under it, and found 5 minima that leave the other atoms on their sites. DFT relaxed the lowest few of each zone, and also started in up to three shallow holes where PET-MAD has no minimum. A zone's state is the lowest that ended there. Any structure in which whole planes of the film had slid was set aside, even if lower, since these values are for the unfaulted film. PET-MAD then tried 5 bands between near minima, and 48 pushes of the atom. A top is the highest saddle that DFT converged on the lowest route that was found between two states, and was followed down on both sides. A route may begin at any site on the face whose depth is less than −0.8 Å, since moves along the face are taken to be easier. A lower state or route may exist, and a hop this near the face needn't have the bulk's barrier. Last, as a test, each buried state with a film atom over 0.6 Å off its clean site was shaken at random, by about 0.08 Å an atom, and relaxed again. One such shake can miss an unstable state.", "known_errors": ["Our check against measurements, mostly quoted ones, had only lone atoms in pure metals, with no halogen and only two on a lattice site. It added the interstitials' zero-point energies. For the deepest H's energy against the enthalpy of solution in the bulk, in 14 cases (H), rev-vdW-DF2 was off by a mean 0.11 eV (24% of their mean size), and by 21% in the changes between them, which met our mark. The first figure is 42% in RPBE, 52% in BEEF-vdW and 23% in r²SCAN+rVV10. For the face's state against the deepest, beside the enthalpy of segregation, in 15 cases (C, S, Si and H), rev-vdW-DF2 was off by a mean 0.29 eV (23% of their mean size), and by 56% in the changes between them, which missed our mark. The first figure is 25% in RPBE, 25% in BEEF-vdW and 30% in r²SCAN+rVV10. Those on a lattice site were off by 0.70 eV (50%) and 0.75 eV (79%), against measurements that we had marked beforehand as weak.", "For the barriers against measured ones, most of which are of diffusion in the bulk and were set beside the inner hop's, in 15 cases (C, H, N and O), rev-vdW-DF2 was off by a mean 0.24 eV (18% of their mean size), and by 34% in the changes between them, which missed our mark. The first figure is 17% in RPBE, 19% in BEEF-vdW and 19% in r²SCAN+rVV10.", "In random samples, the differences between a case's states and tops moved by a mean 0.01 eV (1% of their mean size) and at most 0.10 eV, in 174 cases, with two more k-points each way in rev-vdW-DF2. Lone atoms' formation energies then moved by a mean 0.01 eV (1% of their mean size) and at most 0.14 eV, in 171 cases. The Bader charges' grid wasn't tested.", "Our DFT code, a second code with its own datasets, differed on the energies between states and tops by a mean 0.02 eV (1% of their mean size) and at most 0.14 eV, in 122 cases, and in r²SCAN+rVV10 by a mean 0.02 eV (1% of their mean size) and at most 0.15 eV, in 122 cases. It didn't repeat the formation energies.", "On lattice sites, a larger slab moved those differences in rev-vdW-DF2 by a mean 0.11 eV (13% of their mean size) and at most 0.53 eV, in 18 cases, and the formation energies by a mean 0.09 eV (5% of their mean size) and at most 0.59 eV, in 20 cases.", "Between the atoms, a larger slab moved those differences in rev-vdW-DF2 by a mean 0.08 eV (4% of their mean size) and at most 0.37 eV, in 9 cases, and the formation energies by a mean 0.05 eV (4% of their mean size) and at most 0.20 eV, in 9 cases.", "With three times the starts, on the same potential, 1 of 119 states and 1 of 15 tops were new or over 0.05 eV lower."], "states": {"on the face": {"formation_energy_eV": {"from": "H2S less H2, in the gas", "rev-vdW-DF2": -2.27, "RPBE": -1.88, "BEEF-vdW": -2.18, "r²SCAN+rVV10": -2.41, "range": "0.53 eV, 24% of their mean size", "signs": "agree"}, "in_rev-vdW-DF2": {"depth_Å": -1.95, "height_over_the_clean_face's_outermost_atoms_Å": 1.64, "nearest_neighbours_Å": {"Al": [2.31, 2.31, 2.47]}, "bader_charge_e": -1.51, "largest_move_of_a_film_atom_Å": 0.44, "strain_energy_of_the_film_without_its_guests_on_the_structures_mesh_eV": 0.29, "wavenumbers_cm-1": "170 220 291", "it_and_its_neighbours_Å": "S 0.00 0.00 1.64; Al 0.58 -1.57 0.05; Al 0.58 1.54 0.02; Al -2.03 0.01 0.22"}}, "shallow": "No minimum was found that leaves the other atoms on their sites. DFT's starts there ended 3 on the face.", "deep": {"formation_energy_eV": {"from": "H2S less H2, in the gas", "rev-vdW-DF2": 0.73, "RPBE": 1.31, "BEEF-vdW": 0.95, "r²SCAN+rVV10": 1.11, "range": "0.58 eV, 57% of their mean size", "signs": "agree"}, "energy_over_that_on_the_face_eV": {"rev-vdW-DF2": 3.0, "RPBE": 3.19, "BEEF-vdW": 3.14, "r²SCAN+rVV10": 3.52, "range": "0.52 eV, 16% of their mean size", "signs": "agree"}, "in_rev-vdW-DF2": {"depth_Å": 3.29, "height_over_the_clean_face's_outermost_atoms_Å": -3.44, "nearest_neighbours_Å": {"Al": [2.27, 2.27, 2.31, 2.31]}, "bader_charge_e": -1.78, "largest_move_of_a_film_atom_Å": 0.81, "strain_energy_of_the_film_without_its_guests_on_the_structures_mesh_eV": 1.73, "wavenumbers_cm-1": "275 289 313", "it_and_its_neighbours_Å": "S 0.00 0.00 -3.44; Al 1.88 0.02 -4.71; Al -1.88 0.02 -4.71; Al 0.00 1.87 -2.08; Al 0.00 -1.75 -1.93"}}}, "barriers": {"rates": "By transition-state theory for one atom, at kT/h over the highest in free energy of the top and the two states, with no tunnelling or count of equivalent paths. Only that atom vibrates, harmonically and as in rev-vdW-DF2, with modes under 50 cm⁻¹ raised to that. At a top it has the two modes across its own motion.", "°C": [200, 300, 400], "from the face to the deep state": {"route": "PET-MAD's route has 1 saddle.", "inward": {"barrier_eV": {"rev-vdW-DF2": 3.56, "RPBE": 3.73, "BEEF-vdW": 3.67, "r²SCAN+rVV10": 4.16, "range": "0.60 eV, 16% of their mean size"}, "rev-vdW-DF2_zero_point_change_to_the_top_eV": -0.01, "rev-vdW-DF2_prefactor_at_300_°C_per_s": "4.5e+12", "log10_rate_constant_per_s": {"rev-vdW-DF2": [-25.1, -18.5, -13.9], "RPBE": [-26.9, -20.0, -15.1], "BEEF-vdW": [-26.3, -19.5, -14.7], "r²SCAN+rVV10": [-31.5, -23.8, -18.4], "range": [6.4, 5.3, 4.5]}}, "outward": {"barrier_eV": {"rev-vdW-DF2": 0.55, "RPBE": 0.54, "BEEF-vdW": 0.53, "r²SCAN+rVV10": 0.63, "range": "0.10 eV, 18% of their mean size"}, "rev-vdW-DF2_zero_point_change_to_the_top_eV": -0.02, "rev-vdW-DF2_prefactor_at_300_°C_per_s": "8.3e+12", "log10_rate_constant_per_s": {"rev-vdW-DF2": [7.2, 8.3, 9.0], "RPBE": [7.4, 8.4, 9.1], "BEEF-vdW": [7.5, 8.5, 9.1], "r²SCAN+rVV10": [6.4, 7.6, 8.4], "range": [1.1, 0.9, 0.7]}}, "top_in_rev-vdW-DF2": {"depth_Å": 2.7, "height_over_the_clean_face's_outermost_atoms_Å": -2.73, "nearest_neighbours_Å": {"Al": [2.35, 2.35, 2.35, 2.38], "Cu": [2.55, 2.77]}, "bader_charge_e": -1.72, "largest_move_of_a_film_atom_Å": 1.13, "strain_energy_of_the_film_without_its_guests_on_the_structures_mesh_eV": 2.45, "wavenumbers_cm-1": "227 248", "it_and_its_neighbours_Å": "S 0.00 0.00 -2.73; Al 0.18 -0.11 -5.06; Al 2.25 -0.29 -2.12; Al -0.99 1.97 -1.91; Al -0.95 -2.04 -1.97; Cu 1.22 2.14 -3.39; Cu 1.24 -2.38 -3.38"}, "minima_on_its_two_sides_in_rev-vdW-DF2": {"outer": {"is": "on the face", "depth_Å": -1.95, "eV_against_the_top_on_the_structures_mesh": -3.55}, "inner": {"is": "deep", "depth_Å": 3.29, "eV_against_the_top_on_the_structures_mesh": -0.62}}}}, "doubts": ["Some of these results are doubtful; see the notes after them."], "notes_on_the_results": {"doubts": ["The top before the deep state is mainly a motion of other atoms than the one that goes in, so its prefactors are rough."]}, "run_times": ["rev-vdW-DF2 single points on a crystal at several volumes in VASP (6 atoms): 532 s on 16 vCPUs (AMD EPYC).", "RPBE single points on a crystal at several volumes in VASP (6 atoms): 125 s on 16 vCPUs (AMD EPYC).", "BEEF-vdW single points on a crystal at several volumes in VASP (6 atoms): 625 s on 16 vCPUs (AMD EPYC).", "r²SCAN+rVV10 single points on a crystal at several volumes in VASP (6 atoms): 693 s on 16 vCPUs (AMD EPYC).", "a search with the learned potential PET-MAD, 5 runs (68 to 69 atoms): 25 to 1,303 s each on 16 vCPUs (AMD EPYC, Intel Xeon).", "rev-vdW-DF2 relaxation of a slab in VASP, with the learned potential PET-MAD choosing the steps, 10 runs (68 to 69 atoms): 482 to 4,809 s each on 16 vCPUs (AMD EPYC, Intel Xeon).", "rev-vdW-DF2 single point on a slab in VASP, with Bader's charges by critic2, 5 runs (68 to 69 atoms): 396 to 660 s each on 16 vCPUs (AMD EPYC, Intel Xeon).", "RPBE, BEEF-vdW and r²SCAN+rVV10 single points on a slab in VASP, 4 runs (68 to 69 atoms): 1,921 to 2,779 s each on 16 vCPUs (AMD EPYC, Intel Xeon).", "rev-vdW-DF2 test for spin in VASP (68 atoms): 2,000 s on 16 vCPUs (AMD EPYC).", "rev-vdW-DF2 test for spin, force constants of a guest, and single point without it in VASP, 3 runs (69 atoms): 2,267 to 2,475 s each on 16 vCPUs (AMD EPYC).", "rev-vdW-DF2 search for a saddle in VASP, with the learned potential PET-MAD choosing the steps (69 atoms): 1,064 s on 16 vCPUs (Intel Xeon).", "rev-vdW-DF2 relaxations from a saddle's two sides in VASP, with the learned potential PET-MAD choosing the steps (69 atoms): 7,252 s on 16 vCPUs (AMD EPYC).", "rev-vdW-DF2 band between two minima in VASP, with the learned potential PET-MAD choosing the steps (69 atoms): 8,584 s on 32 vCPUs (AMD EPYC).", "rev-vdW-DF2 relaxation of a molecule, and its single points in four functionals, in VASP, 2 runs (2 to 3 atoms): 132 to 206 s each on 16 vCPUs (AMD EPYC)."]}